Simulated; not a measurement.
{"material": "amorphous SiO₂/largely crystalline HfO₂ with an oxide layer of 50% Gd and 50% Sm", "family": "dipole layers between amorphous silica and largely crystalline hafnia", "design": {"dopant": "Sm", "codopant": "Gd", "share": 50}, "added_cations_1e14_per_cm2": {"Gd": 3.63, "Sm": 3.63}, "method": "Learned potentials made this structure. NEP89 quenched the two films, and PET-MAD relaxed them, and then, with every mass set to 25 u, melted the middle of the stack at 5000 K, held it at 3200 K for 4.5 ps, cooled it to 1400 K in 9 ps and then to 100 K, and relaxed it. r²SCAN in VASP at 420 eV (PAW, Γ point, dipole correction) then relaxed it for up to 12 steps, towards 0.12 eV/Å. Atoms tagged 0 stayed where the potentials put them, and those tagged 2 moved as one body. A threshold shift is the vacuum step of a blank, which is the same stack with a layer of HfO₂, less this stack's. The learned potential is poor for open 4f shells, so it melted Y in place of Gd, and only the DFT relaxation tells the two apart. There Gd is trivalent, with its 4f electrons held in the core, so their levels are left out of the gap. The learned potential is poor for open 4f shells, so it melted Y in place of Sm, and only the DFT relaxation tells the two apart. There Sm is trivalent, with its 4f electrons held in the core, so their levels are left out of the gap. Our DFT code has no PAW file of Eu, Gd or Yb with 4f in the core, so VASP calculated these cells. The undoped ones are our DFT code's.", "check_against_measurements": "This method missed its check: for six elements, differences between mean shifts were 0.32 V off, where 0.25 was allowed and predicting no change gives 0.44. That supports a large change's direction, and not its size. The other quantities are unchecked. Measured with Gd alone, in other stacks: about −0.35 V from a cap of unknown dose, though +0.11 V without the gate's silicon overlayer (Caraveo-Frescas et al., Applied Physics Letters, 2012). No measured shift was compared for Sm.", "limits": "There is no silicon channel, gate metal or fixed charge, and the layer was put at the interface by hand. The potentials have no explicit long-range electrostatics. PET-MAD's energies favour large dipoles more than r²SCAN's do, so it probably exaggerates differences between layers. The slab's free faces can set its gap. The melt's height is fixed by an assumed volume for each oxide, which the added thickness mostly repeats.", "note": "This is one small glass. Its step scatters from glass to glass by 0.6 to 1.2 V, depending on the layer, so only the mean of many is a prediction. A state's shares are of its weight inside VASP's PAW spheres, and another division would give other shares.", "caution": "Some of these results are doubtful; see the notes after them.", "zero_of_the_shifts": "The blank only adds HfO₂ to HfO₂, which should shift nothing, yet its vacuum step lies 0.26 ± 0.05 V from that of the stack with no layer, for an unknown cause. So the zero of these shifts is unsure by about that much, and those from the blank were mostly more negative than the measured ones.", "threshold_shift_of_all_cells_V": {"mean": -0.564, "standard_error": 0.083, "cells": 127, "mean_from_the_stack_with_no_layer": -0.296}, "r2SCAN": {"vacuum_step_hafnia_less_silica_eV": -1.409, "slab_gap_eV": 3.62, "highest_filled_state_shares": {"Si": 0.03, "O": 0.97, "Hf": 0.0, "Sm": 0.0, "Gd": 0.0}, "lowest_empty_state_shares": {"Si": 0.0, "O": 0.14, "Hf": 0.83, "Sm": 0.01, "Gd": 0.02}, "threshold_shift_V": -0.369, "largest_force_left_eV_per_angstrom": 0.112, "dopants": {"Gd": {"effective_coordination_number": 5.93, "oxygen_bond_angstrom": 2.337, "share_of_its_oxygens_on_Si": 0.62, "share_of_its_oxygens_on_Hf": 0.42}, "Sm": {"effective_coordination_number": 5.71, "oxygen_bond_angstrom": 2.354, "share_of_its_oxygens_on_Si": 0.56, "share_of_its_oxygens_on_Hf": 0.44}}, "Si_O_Si_bridges": 41, "oxygens_on_one_Si": 15, "O_O_bonds": 0}, "structure_from_the_learned_potentials": {"cell_angstrom": [10.5, 10.5, 29.0], "elements": "Si O O Si O O O O O O O O O O Si O O O O Si O Si O Si O O O Si O O Si O Si Si O O O O O Si O O Si Si Si Si Si O O O O O O Si Si O O O Si Si Si Si O O O O O O Si Si O O O O O Hf O O Hf Hf O O O Hf Hf O Hf O Hf O O Hf O O O O O O O O O O Hf Hf O Hf O Hf Hf Hf O O Hf O O O O O O O O Hf O O O O O O Hf O O Hf O Hf Hf O Hf O Hf Hf Hf O O O O Sm O O O O Sm O O O O Sm O Sm Gd Gd Gd O O Gd", "tags": "01100000110010110111111101010010011001101110101111100110110000110000011012222112121222122211122222122121112111112111221112112121122211112221212211111111111111111111", "positions_angstrom": [[5.218, 5.362, 7.933], [4.95, 8.233, 15.622], [9.837, 2.74, 8.67], [4.324, 3.213, 6.044], [1.137, 1.319, 5.86], [6.629, 0.207, 6.063], [0.399, 10.289, 8.014], [4.559, 6.758, 7.374], [10.207, 7.535, 15.376], [1.731, 6.603, 12.986], [2.836, 3.386, 5.402], [2.194, 7.564, 6.59], [0.9, 9.813, 10.258], [7.838, 1.337, 8.18], [0.86, 3.162, 9.028], [8.8, 5.536, 10.046], [4.456, 1.588, 6.173], [8.925, 9.259, 9.584], [4.043, 5.496, 11.962], [8.581, 2.566, 15.058], [5.208, 5.363, 9.546], [4.222, 9.98, 9.323], [3.257, 0.59, 9.941], [8.1, 4.466, 10.994], [0.028, 6.51, 5.442], [7.019, 7.047, 14.565], [10.154, 7.907, 7.595], [8.777, 10.006, 10.993], [5.563, 3.87, 5.168], [4.366, 4.037, 7.467], [1.787, 0.625, 10.608], [4.326, 9.26, 6.222], [7.028, 4.199, 5.87], [10.096, 5.854, 9.05], [0.157, 7.292, 9.648], [3.38, 8.829, 8.586], [7.637, 2.713, 6.078], [5.0, 9.243, 10.54], [4.828, 3.104, 11.15], [1.472, 2.885, 6.139], [7.23, 10.067, 11.523], [2.326, 8.291, 15.214], [5.682, 9.751, 11.896], [0.607, 7.782, 6.272], [3.596, 7.358, 15.53], [0.201, 0.11, 6.393], [6.158, 8.426, 14.533], [6.627, 4.943, 11.684], [5.798, 2.235, 17.873], [9.668, 9.724, 12.313], [5.126, 0.639, 12.471], [1.792, 2.91, 7.73], [9.182, 0.542, 6.082], [5.077, 4.663, 11.004], [8.57, 2.088, 9.364], [9.522, 5.233, 7.491], [7.55, 3.191, 10.019], [1.24, 2.15, 10.23], [10.381, 8.952, 8.827], [7.81, 1.194, 6.578], [5.103, 0.162, 6.614], [3.623, 8.076, 7.161], [0.778, 4.735, 9.414], [8.961, 1.154, 10.688], [5.194, 0.178, 8.222], [0.514, 9.245, 5.558], [6.644, 5.122, 7.165], [0.252, 3.848, 5.666], [9.777, 5.136, 5.904], [2.923, 5.578, 13.155], [7.154, 9.525, 15.174], [8.309, 4.967, 5.182], [0.367, 9.608, 20.101], [5.546, 8.537, 22.007], [5.547, 5.818, 21.823], [2.049, 7.072, 23.404], [2.048, 5.819, 21.823], [8.639, 0.756, 18.756], [9.758, 5.434, 18.691], [5.544, 1.817, 23.396], [9.774, 7.455, 18.524], [3.794, 0.524, 23.761], [5.616, 4.932, 16.543], [7.295, 9.655, 22.293], [0.296, 4.41, 22.31], [2.043, 3.292, 22.014], [3.871, 1.463, 17.138], [7.292, 2.964, 23.83], [9.043, 1.817, 23.398], [9.045, 3.295, 22.017], [0.498, 10.5, 14.587], [5.391, 2.736, 19.845], [7.431, 9.024, 17.725], [7.295, 8.219, 23.826], [2.039, 0.568, 21.809], [9.05, 5.823, 21.829], [9.042, 0.57, 21.81], [2.048, 8.539, 22.006], [10.31, 9.736, 17.289], [0.293, 2.964, 23.832], [5.544, 0.566, 21.808], [3.75, 4.277, 19.997], [3.795, 4.407, 22.303], [2.053, 0.166, 19.713], [0.405, 4.426, 20.088], [7.216, 3.826, 17.33], [3.797, 8.22, 23.825], [1.924, 3.315, 19.231], [6.691, 0.279, 16.763], [4.506, 5.386, 18.196], [7.336, 9.297, 20.228], [6.127, 4.439, 19.05], [5.546, 7.071, 23.405], [8.154, 5.665, 17.428], [0.704, 5.424, 17.397], [3.702, 9.534, 20.16], [7.292, 0.522, 23.765], [3.799, 5.776, 23.778], [5.568, 8.626, 13.05], [0.752, 1.787, 19.936], [7.982, 1.889, 16.433], [3.796, 9.655, 22.289], [7.214, 2.424, 20.473], [3.237, 3.702, 17.502], [7.297, 5.776, 23.783], [8.202, 1.649, 13.793], [9.047, 8.542, 22.015], [2.309, 0.088, 17.615], [9.129, 2.121, 20.004], [5.546, 3.291, 22.011], [0.304, 5.776, 23.786], [2.042, 1.817, 23.397], [3.446, 1.771, 19.372], [5.522, 8.933, 19.409], [9.066, 9.348, 19.066], [0.946, 2.564, 17.526], [0.297, 9.657, 22.291], [0.291, 0.522, 23.766], [9.049, 7.074, 23.411], [0.733, 0.802, 16.388], [7.295, 4.409, 22.308], [5.105, 7.149, 18.825], [3.793, 2.965, 23.826], [0.3, 8.22, 23.825], [8.814, 3.672, 12.17], [1.608, 3.924, 15.92], [3.932, 6.189, 14.4], [1.911, 0.849, 12.248], [2.548, 1.824, 15.533], [5.092, 0.892, 15.692], [8.288, 7.55, 16.334], [7.9, 4.036, 15.249], [10.24, 2.56, 15.101], [5.137, 10.321, 18.038], [5.501, 3.103, 13.764], [0.667, 8.425, 13.634], [8.821, 3.579, 18.634], [6.702, 2.23, 12.18], [1.041, 7.766, 17.034], [10.296, 1.33, 12.98], [6.064, 5.034, 14.358], [3.18, 6.598, 16.919], [2.539, 4.089, 13.754], [3.666, 1.99, 13.482]]}, "structure_after_r2SCAN": {"cell_angstrom": [10.5, 10.5, 29.0], "elements": "Si O O Si O O O O O O O O O O Si O O O O Si O Si O Si O O O Si O O Si O Si Si O O O O O Si O O Si Si Si Si Si O O O O O O Si Si O O O Si Si Si Si O O O O O O Si Si O O O O O Hf O O Hf Hf O O O Hf Hf O Hf O Hf O O Hf O O O O O O O O O O Hf Hf O Hf O Hf Hf Hf O O Hf O O O O O O O O Hf O O O O O O Hf O O Hf O Hf Hf O Hf O Hf Hf Hf O O O O Sm O O O O Sm O O O O Sm O Sm Gd Gd Gd O O Gd", "tags": "01100000110010110111111101010010011001101110101111100110110000110000011012222112121222122211122222122121112111112111221112112121122211112221212211111111111111111111", "positions_angstrom": [[5.218, 5.362, 7.933], [5.028, 8.23, 15.508], [9.876, 2.732, 8.597], [4.324, 3.213, 6.044], [1.137, 1.319, 5.86], [6.629, 0.207, 6.063], [0.399, 10.289, 8.014], [4.559, 6.758, 7.374], [10.357, 7.71, 15.163], [1.848, 6.752, 12.72], [2.836, 3.386, 5.402], [2.194, 7.564, 6.59], [0.899, 9.76, 10.229], [7.838, 1.337, 8.18], [0.874, 3.163, 9.033], [8.815, 5.627, 10.008], [4.456, 1.588, 6.173], [8.915, 9.28, 9.57], [4.277, 5.558, 12.034], [8.496, 2.743, 14.911], [5.284, 5.466, 9.534], [4.197, 9.995, 9.289], [3.22, 0.608, 9.882], [8.227, 4.484, 10.941], [0.028, 6.51, 5.442], [7.113, 7.187, 14.358], [10.154, 7.907, 7.595], [8.715, 10.079, 10.945], [5.563, 3.87, 5.168], [4.366, 4.037, 7.467], [1.769, 0.581, 10.584], [4.326, 9.26, 6.222], [7.028, 4.199, 5.87], [10.123, 5.882, 9.027], [0.203, 7.312, 9.627], [3.38, 8.829, 8.586], [7.637, 2.713, 6.078], [4.97, 9.222, 10.466], [4.844, 3.176, 10.954], [1.472, 2.885, 6.139], [7.154, 10.144, 11.45], [2.441, 8.524, 15.071], [5.613, 9.748, 11.817], [0.607, 7.782, 6.272], [3.602, 7.484, 15.434], [0.201, 0.11, 6.393], [6.159, 8.488, 14.364], [6.754, 4.896, 11.66], [5.717, 2.406, 17.642], [9.604, 9.906, 12.263], [5.004, 0.613, 12.388], [1.792, 2.91, 7.73], [9.182, 0.542, 6.082], [5.187, 4.716, 10.957], [8.588, 2.148, 9.295], [9.522, 5.233, 7.491], [7.609, 3.284, 9.924], [1.19, 2.129, 10.266], [10.381, 8.952, 8.827], [7.81, 1.194, 6.578], [5.103, 0.162, 6.614], [3.623, 8.076, 7.161], [0.78, 4.734, 9.418], [8.908, 1.216, 10.623], [5.194, 0.178, 8.222], [0.514, 9.245, 5.558], [6.644, 5.122, 7.165], [0.252, 3.848, 5.666], [9.777, 5.136, 5.904], [2.943, 5.659, 13.016], [7.007, 9.748, 14.912], [8.309, 4.967, 5.182], [0.376, 9.799, 19.861], [5.551, 8.76, 21.76], [5.552, 6.04, 21.576], [2.054, 7.295, 23.157], [2.053, 6.041, 21.576], [8.985, 1.078, 18.509], [9.665, 5.726, 18.55], [5.549, 2.039, 23.149], [9.632, 7.73, 18.381], [3.799, 0.746, 23.514], [5.575, 5.139, 16.398], [7.3, 9.877, 22.046], [0.301, 4.632, 22.063], [2.048, 3.515, 21.767], [3.708, 1.696, 16.993], [7.298, 3.187, 23.583], [9.048, 2.04, 23.152], [9.051, 3.518, 21.77], [0.446, 10.794, 14.504], [5.419, 2.882, 19.626], [7.306, 9.438, 17.543], [7.3, 8.441, 23.579], [2.044, 0.791, 21.562], [9.055, 6.046, 21.582], [9.048, 0.793, 21.563], [2.053, 8.762, 21.759], [10.112, 9.854, 16.994], [0.299, 3.186, 23.585], [5.549, 0.789, 21.562], [3.741, 4.483, 19.813], [3.801, 4.63, 22.056], [2.047, 0.37, 19.519], [0.282, 4.549, 19.904], [7.178, 4.074, 17.136], [3.802, 8.443, 23.578], [1.901, 3.542, 19.088], [6.479, 0.52, 16.454], [4.504, 5.594, 18.058], [7.304, 9.633, 19.991], [6.121, 4.605, 18.87], [5.552, 7.293, 23.158], [8.167, 5.889, 17.182], [0.683, 5.745, 17.365], [3.736, 9.774, 19.934], [7.298, 0.745, 23.518], [3.804, 5.998, 23.53], [5.474, 8.582, 12.912], [0.794, 1.996, 19.793], [7.861, 2.069, 16.271], [3.802, 9.878, 22.042], [7.242, 2.54, 20.172], [3.21, 3.919, 17.348], [7.302, 5.998, 23.536], [8.173, 1.79, 13.668], [9.052, 8.764, 21.768], [2.118, 0.297, 17.45], [9.224, 2.48, 19.773], [5.551, 3.514, 21.764], [0.309, 5.999, 23.539], [2.048, 2.039, 23.15], [3.413, 1.971, 19.159], [5.537, 9.19, 19.102], [9.04, 9.668, 18.87], [0.874, 2.856, 17.432], [0.303, 9.88, 22.044], [0.296, 0.745, 23.519], [9.054, 7.296, 23.164], [0.521, 1.066, 16.284], [7.301, 4.632, 22.061], [5.166, 7.364, 18.641], [3.799, 3.187, 23.579], [0.306, 8.442, 23.578], [9.125, 3.684, 11.98], [1.52, 4.251, 15.76], [3.8, 6.221, 14.385], [1.882, 0.708, 12.221], [2.37, 2.055, 15.466], [4.843, 1.137, 15.427], [8.389, 7.895, 16.142], [7.816, 4.21, 15.052], [10.14, 2.789, 15.014], [4.954, 10.516, 17.718], [5.457, 3.177, 13.626], [0.827, 8.708, 13.355], [8.748, 3.87, 18.436], [6.627, 2.174, 12.004], [1.071, 8.061, 16.908], [10.279, 1.642, 12.772], [5.971, 5.19, 14.14], [3.166, 6.797, 16.846], [2.48, 4.165, 13.512], [3.619, 1.995, 13.539]]}, "notes_on_the_results": {"known_limit": "Where our DFT code holds a lanthanide's 4f shell in the core, it uses pslibrary's PAW files with an added f projector. That projector was set by agreement with VASP, so a repeat in VASP isn't wholly independent. "}, "run_times": ["melt and quench of 2 cells with the learned potential PET-MAD, 64 runs (164 atoms): 3,923 to 6,856 s each on 4 vCPUs (AMD EPYC).", "r²SCAN relaxation in VASP, 127 runs (164 atoms): 1,276 to 7,498 s each on 16 vCPUs (AMD EPYC, Intel Xeon).", "HSE06 single point in VASP, 4 runs (164 atoms): 1,474 to 2,266 s each on 16 vCPUs (AMD EPYC)."]}